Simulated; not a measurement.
{"formula": "Sc5MgSb6", "space_group": "C2/m", "property": "Mössbauer parameters", "of": {"nucleus": "121Sb"}, "method": {"name": "r²SCAN+rVV10", "program": "dft", "known_error": "In our tests its isomer shifts missed 16 measured ones by 0.5 mm/s on average, and its quadrupole couplings missed 83 measured ones of various elements, three of them Sb's, by 10% in the median."}, "notes": ["The parameters are for atoms at rest. Velocities are for the γ ray of 37.13 keV. The coupling is eQVzz, for the ground level's tabulated quadrupole moment Q of −543 mb (Stone, IAEA, INDC(NDS)-0833, 2021). A site's number counts its element's sites in the structure's order.", "The isomer shift is against InSb, from the density at the nucleus by a straight line that is fitted to the measured shifts of 16 sites. In our tests that line put InSb itself at +0.47 mm/s, and not at zero. How well it ranks similar crystals hasn't been tested.", "Spin–orbit coupling is left out, which can move the gradients at and beside Sb. In our tests it moved some heavy elements' by next to nothing, and Bi's in Bi₂Se₃ by over half."], "caution": "Some of these results are doubtful; see the notes after them.", "values": {"sites": {"Sb1": {"isomer_shift_mm_per_s": 1.08, "quadrupole_coupling_mm_per_s": 0.61, "Vzz_1e21_V_per_m2": -1.4, "asymmetry": 0.58, "Vzz_axis": "along b"}, "Sb2": {"isomer_shift_mm_per_s": 1.08, "quadrupole_coupling_mm_per_s": -0.64, "Vzz_1e21_V_per_m2": 1.45, "asymmetry": 0.44, "Vzz_axis": "along its bonds to Mg and Sc"}}, "mean_isomer_shift_mm_per_s": 1.08}, "structure": {"cell": {"a": 7.2, "b": 12.47, "c": 7.196, "beta": 109.53}, "sites": [["Sc", "2a", 0, 0, 0], ["Sc", "4g", 0, 0.3342, 0], ["Sc", "4h", 0, 0.1671, 0.5], ["Mg", "2d", 0, 0.5, 0.5], ["Sb", "4i", 0.2474, 0, 0.7515], ["Sb", "8j", 0.248, 0.168, 0.249]], "relaxed_in": "r²SCAN+rVV10", "starting_structure": "a calculated one from the Alexandria database"}, "ground_state": {"method": "r²SCAN+rVV10", "program": "dft", "energy_above_hull_meV_per_atom": 48, "magnetic_order": "none"}, "notes_on_the_results": {"notes": ["At Sb1, a coarser mesh of k-points changes the quadrupole coupling by 0.04 mm/s.", "At Sb2, a coarser mesh of k-points changes the quadrupole coupling by 0.04 mm/s.", "By Löwdin's projections, Sb1's valence shell holds 1.65 s and 4.16 p electrons, of which the p orbital along the axis of Vzz holds 1.37 electrons, and the two across it 1.39 each on average; Sb2's valence shell holds 1.65 s and 4.16 p electrons, of which the p orbital along the axis of Vzz holds 1.42 electrons, and the two across it 1.37 each on average. These counts move charge from anions to cations, so they compare only between sites with like neighbours, and to about 0.03 electron. In our tests an imbalance of under 0.2 electron followed the gradient poorly. In a few test crystals an s electron was worth about −19 mm/s of shift, and a p electron +1."]}, "run_times": {"this_property": ["r²SCAN+rVV10 single point with electric field gradients, 2 runs (12 atoms): 16 s (288 k-points) and 31 s (600 k-points) on 16 vCPUs (AMD EPYC).", "r²SCAN+rVV10 single point (12 atoms, 288 k-points): 11 s on 16 vCPUs (AMD EPYC).", "Together these used 15 vCPU-minutes."]}}